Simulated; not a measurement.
{"formula": "NbSeCl3", "space_group": "P2/c", "property": "Seebeck coefficient against doping and temperature", "of": {"carriers": "holes"}, "method": {"name": "Boltzmann equation at a constant relaxation time, on r²SCAN's bands with spin–orbit coupling and without rVV10", "program": "The DFT code and BoltzTraP2 26.3.1", "known_error": "In our only tests with gaps over 1 eV in r²SCAN, on three oxides and TiCoSb, whose gaps reach 2.2 eV, it fell short of all 14 measured coefficients, typically by a third. Our checks add no k-points between the lines that a note describes, so a value can occasionally be off by several times what they show, above all where many bands cross near an edge, as in a supercell."}, "notes": ["Each mass is that of one parabolic band with as many holes and the same conductivity or Seebeck coefficient. Those are of the holes alone, and count the undoped crystal's own among them.", "The values without an axis are for grains of all orientations side by side. In so low a symmetry the axes are the conductivity's principal ones, which are found anew at each doping and temperature.", "While one sign of carrier conducts, the coefficient depends on how the relaxation time changes with energy, and not on its length. The second set of values has scattering in proportion to the density of states, which in doped crystals missed measurements by more, nearly always falling short, and sometimes had the wrong sign.", "The highest power factor is sought among the dopings of 10¹⁷ to 10²¹ per cm³ that give the coefficient the carriers' own sign, and leave the Fermi level within 0.5 eV of the gap.", "Doping only moves the Fermi level in the static crystal's bands, which is crude at 10²¹ per cm³. Phonon drag and polarons are left out, and whether the crystal can be so doped or so heated isn't calculated."], "caution": "Some of these results are doubtful; see the notes after them.", "structure": {"cell": {"a": 6.255, "b": 6.715, "c": 11.932, "beta": 98.67}, "sites": [["Nb", "4g", 0.0732, 0.145, 0.1459], ["Se", "4g", 0.1719, 0.429, 0.3016], ["Cl", "4g", 0.1563, 0.1793, 0.5446], ["Cl", "4g", 0.2508, 0.0507, 0.8046], ["Cl", "4g", 0.3612, 0.2905, 0.0673]], "relaxed_in": "r²SCAN+rVV10", "starting_structure": "a measured one from the Crystallography Open Database"}, "values": {"net_doping_per_cm3": [1e+18, 1e+19, 1e+20, 1e+21], "seebeck_coefficient_microvolt_per_K": {"300 K": [582, 385, 199, 65], "600 K": [679, 481, 286, 106], "900 K": [232, 505, 323, 127]}, "seebeck_coefficient_with_scattering_by_density_of_states_microvolt_per_K": {"300 K": [517, 320, 133, -8], "600 K": [609, 412, 216, 37], "900 K": [238, 450, 266, 73]}, "seebeck_coefficient_by_axis_microvolt_per_K": {"best conducting": {"300 K": [584, 387, 202, null], "600 K": [683, 486, 290, 108], "900 K": [null, 501, 326, 130]}, "second": {"300 K": [574, 377, 188, 55], "600 K": [669, 472, 276, 104], "900 K": [409, 506, 320, 128]}, "third": {"300 K": [592, 395, 210, 71], "600 K": [685, 487, 291, 103], "900 K": [450, 513, 322, 122]}}, "conductivity_over_relaxation_time_1e18_per_ohm_m_s": {"300 K": [0.013, 0.13, 1.2, 7.5], "600 K": [0.008, 0.08, 0.77, 5.4], "900 K": [0.012, 0.054, 0.51, 3.9]}, "conductivity_over_relaxation_time_by_axis_1e18_per_ohm_m_s": {"best conducting": {"300 K": [0.018, 0.18, 1.7, 11], "600 K": [0.011, 0.11, 1.1, 7.9], "900 K": [0.02, 0.078, 0.74, 5.8]}, "second": {"300 K": [0.014, 0.13, 1.2, 6.2], "600 K": [0.0077, 0.077, 0.73, 4.8], "900 K": [0.0095, 0.05, 0.47, 3.6]}, "third": {"300 K": [0.0074, 0.074, 0.71, 5.2], "600 K": [0.005, 0.05, 0.48, 3.6], "900 K": [0.0061, 0.034, 0.32, 2.5]}}, "undoped_seebeck_coefficient_microvolt_per_K": {"600 K": -91, "900 K": -86}, "undoped_seebeck_coefficient_with_scattering_by_density_of_states_microvolt_per_K": {"600 K": -30, "900 K": -45}, "undoped_seebeck_coefficient_by_axis_microvolt_per_K": {"best conducting": {"600 K": -330, "900 K": -250}, "second": {"600 K": 270, "900 K": 175}, "third": {"600 K": 309, "900 K": 222}}, "undoped_conductivity_over_relaxation_time_1e18_per_ohm_m_s": {"600 K": 0.00026, "900 K": 0.011}, "undoped_conductivity_over_relaxation_time_by_axis_1e18_per_ohm_m_s": {"best conducting": {"600 K": 0.00048, "900 K": 0.021}, "second": {"600 K": 0.00019, "900 K": 0.0075}, "third": {"600 K": 0.00012, "900 K": 0.0047}}, "undoped_carriers_of_each_sign_per_cm3": {"600 K": 1.5e+16, "900 K": 9.3e+17}, "fermi_level_below_the_valence_band_top_eV": {"300 K": [-0.11, -0.05, 0.02, 0.13], "600 K": [-0.3, -0.18, -0.05, 0.09], "900 K": [-0.47, -0.33, -0.15, 0.05]}, "conductivity_mass_in_electron_masses": {"300 K": [2.2, 2.2, 2.3, 3.7], "600 K": [3.5, 3.5, 3.7, 5.2], "900 K": [5.3, 5.4, 5.5, 7.1]}, "seebeck_mass_in_electron_masses": {"300 K": [2.0, 2.0, 2.0, 2.2], "600 K": [2.1, 2.1, 2.1, 1.9], "900 K": [1.9, 1.9, 1.9, 1.6]}, "highest_power_factor_over_relaxation_time_1e10_W_per_m_K2_s": {"300 K": 5.1, "600 K": 8.3, "900 K": 7.9}, "doping_at_that_power_factor_per_cm3": {"300 K": 2e+20, "600 K": 4e+20, "900 K": 4e+20}, "seebeck_coefficient_at_that_power_factor_microvolt_per_K": {"300 K": 146, "600 K": 181, "900 K": 196}, "gap_of_these_bands_eV": 1.03}, "ground_state": {"method": "r²SCAN+rVV10", "program": "dft", "energy_above_hull_meV_per_atom": 0, "magnetic_order": "none"}, "notes_on_the_results": {"notes": ["The undoped crystal's own electrons and holes change the coefficient by 10 μV/K or more up to 10¹⁹ per cm³ at 900 K, and the second set's often at heavier doping and lower temperature too. Those values hang on the gap, and on giving electrons and holes the same relaxation time. r²SCAN usually makes a gap too narrow. HSE06 gives these bands a gap of 1.81 eV.", "The bands have a gap of 1.03 eV, against a gap of 1.03 eV without spin–orbit coupling.", "Within 0.3 eV of their top, the valence bands have maxima at the zone-boundary point k = (0, 0.5, 0) (one valley) and at Γ (one valley, 0.18 eV lower). Here k is in the reciprocal axes of the conventional cell. Valleys with a barrier of under 15 meV between them count as one. Where two bands cross, the interpolation can make the crossing look like a valley.", "The sums count the calculated bands' states within 1.2 eV of the band edges, with BoltzTraP2's limit on the Fermi function's argument (fd._FD_XMAX) set to 60. For the second set, our script finds the mean squared velocity at each energy in bins of 0.005 meV, on up to eight randomly shifted k-meshes.", "BoltzTraP2 interpolated the bands from 341 k-points that symmetry leaves distinct, and misses further points near the edges by about 1 meV. The crystal's lattice planes lie up to 11.8 Å apart, so each k-point near a band edge was put on a line of 12 across the zone, at right angles to those planes. As a check, the sums were repeated with lines of half as many, and with a Fourier series that is smoother from one line to the next, each time with other random shifts. That changes the given tables of Seebeck coefficients and conductivities by 5% or less, with a coefficient's size taken as at least 86 μV/K and at most 500. Any that it changes by over 5%, or doesn't give, is null, as is an axis's coefficient wherever its conductivity is. So is any mass or power factor that rests on one, or itself changes by over 10%, or whose best doping isn't settled.", "The undoped values hang on the gap, and the coefficient above all on the assumption that electrons and holes have the same relaxation time. At 600 K they hold only for a perfect crystal, since a real one's defects can outnumber so few carriers. At 300 K so few carriers cross the gap that they aren't given.", "The remaining notes are on the crystal's structure and ground state.", "At its size, the gap in r²SCAN+rVV10 is typically 20 to 40% too narrow, by our tests, and can be under half the real one."]}, "run_times": {"this_property": ["r²SCAN single point (20 atoms, 24 k-points): 12 s on 4 vCPUs (AMD EPYC).", "r²SCAN single point (20 atoms, 90 k-points): 11 s on 16 vCPUs (AMD EPYC).", "r²SCAN single point with band energies, 2 runs (20 atoms, 24 k-points): 15 s (bands at 33 k-points) and 19 s (bands at 76 k-points) on 16 vCPUs (AMD EPYC).", "r²SCAN single point with band energies (20 atoms, 24 k-points, bands at 8 k-points): 16 s on 4 vCPUs (AMD EPYC).", "r²SCAN+SOC single point with band energies, 2 runs (20 atoms, 24 k-points): 53 s (bands at 30 k-points) and 2.0 min (bands at 146 k-points) on 16 vCPUs (Intel Xeon).", "r²SCAN+SOC single point with band energies, 2 runs (20 atoms, 24 k-points): 2.9 min (bands at 105 k-points) and 7.6 min (bands at 106 k-points) on 16 vCPUs (Intel Xeon).", "BoltzTraP2, band interpolation and Boltzmann transport, 3 runs (20 atoms, 10 bands): from 6 s (176 irreducible k-points) to 8 s (341 irreducible k-points) on 4 vCPUs (AMD EPYC), summing to 22 s.", "BoltzTraP2, band interpolation and search for valleys (20 atoms, 10 bands, 136 irreducible k-points): 3 s on 4 vCPUs (AMD EPYC).", "Together these used 3.8 vCPU-hours."]}}